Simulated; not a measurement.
{"formula": "C6H16Br6N4O4Re", "space_group": "P-1", "property": "electric field gradients and quadrupole couplings", "method": {"name": "r²SCAN+rVV10", "program": "dft", "known_error": "In our tests on 74 crystals, none a known magnet or with a U, 83 quadrupole couplings lay typically 10% from the measured ones, but small ones can be far off, and in four salts with nearly degenerate d orbitals Fe's Mössbauer splittings were mostly 1.6 to 3 times too large."}, "notes": ["The gradients are for atoms at rest. Vzz is the tensor's principal value of largest size. A coupling is the size of eQVzz/h, for the isotope's tabulated quadrupole moment Q (Stone, IAEA, INDC(NDS)-0833, 2021). A site's number counts its element's sites in the structure's order. The gradients are calculated with harder PAW data than usual, which can change the gradients at elements other than Re by about a tenth.", "Spin–orbit coupling is left out, which can move the gradients at and beside Re. In our tests it moved some heavy elements' by next to nothing, and Bi's in Bi₂Se₃ by over half.", "The gradients are those of the magnetic state, whose order, uneven filling of the orbitals or slight distortion can give a site a gradient or an asymmetry that the structure's symmetry forbids. Where it makes a site's atoms differ, the largest is given. An NQR line leaves out the hyperfine field of that order, which would split it.", "Our tests had no ²H, and no ¹⁴N in a molecule. Where water or a CH₃, NH₃ or NH₄ group turns, a measured coupling is an average, and can be far smaller.", "The remaining notes are on the crystal's structure and ground state.", "Without a U, the gap in r²SCAN+rVV10 of a compound with moments on an open d shell can be several times too narrow.", "With spin–orbit coupling a gap in r²SCAN+rVV10 is usually too narrow, so it needn't be nearer the real one than the gap without.", "The magnetic orders were compared without spin–orbit coupling, which is strong on Re, and can change which is lowest.", "r²SCAN+rVV10 can choose the wrong magnetic order, or give one to a crystal that really has none."], "caution": "Some of these results are doubtful; see the notes after them.", "values": {"sites": {"N1": {"Vzz_1e21_V_per_m2": 3.57, "asymmetry": 0.82, "isotope": "14N", "quadrupole_coupling_size_MHz": 1.76, "highest_NQR_line_MHz": 1.69}, "N2": {"Vzz_1e21_V_per_m2": -3.62, "asymmetry": 0.89, "isotope": "14N", "quadrupole_coupling_size_MHz": 1.79, "highest_NQR_line_MHz": 1.74}, "H1": {"Vzz_1e21_V_per_m2": 3.71, "asymmetry": 0.1, "isotope": "2H", "quadrupole_coupling_size_MHz": 0.256, "highest_NQR_line_MHz": 0.199}, "H2": {"Vzz_1e21_V_per_m2": 2.68, "asymmetry": 0.09, "isotope": "2H", "quadrupole_coupling_size_MHz": 0.185, "highest_NQR_line_MHz": 0.143}, "H3": {"Vzz_1e21_V_per_m2": 3.35, "asymmetry": 0.11, "isotope": "2H", "quadrupole_coupling_size_MHz": 0.232, "highest_NQR_line_MHz": 0.18}, "H4": {"Vzz_1e21_V_per_m2": 3.93, "asymmetry": 0.11, "isotope": "2H", "quadrupole_coupling_size_MHz": 0.272, "highest_NQR_line_MHz": 0.211}, "H5": {"Vzz_1e21_V_per_m2": 2.3, "asymmetry": 0.22, "isotope": "2H", "quadrupole_coupling_size_MHz": 0.159, "highest_NQR_line_MHz": 0.128}, "H6": {"Vzz_1e21_V_per_m2": 2.74, "asymmetry": 0.08, "isotope": "2H", "quadrupole_coupling_size_MHz": 0.19, "highest_NQR_line_MHz": 0.146}, "H7": {"Vzz_1e21_V_per_m2": 3.26, "asymmetry": 0.13, "isotope": "2H", "quadrupole_coupling_size_MHz": 0.225, "highest_NQR_line_MHz": 0.177}, "H8": {"Vzz_1e21_V_per_m2": 2.78, "asymmetry": 0.14, "isotope": "2H", "quadrupole_coupling_size_MHz": 0.192, "highest_NQR_line_MHz": 0.151}, "Re": {"Vzz_1e21_V_per_m2": 1.78, "asymmetry": 0.65, "Vzz_axis": "towards a neighbouring Br", "isotope": "187Re", "quadrupole_coupling_size_MHz": 83.4, "highest_NQR_line_MHz": 23.4}, "C1": {"Vzz_1e21_V_per_m2": -3.46, "asymmetry": 0.18}, "C2": {"Vzz_1e21_V_per_m2": -3.4, "asymmetry": 0.14}, "C3": {"Vzz_1e21_V_per_m2": -1.03, "asymmetry": 0.15}, "O1": {"Vzz_1e21_V_per_m2": -12.8, "asymmetry": 0.85, "isotope": "17O", "quadrupole_coupling_size_MHz": 7.92, "highest_NQR_line_MHz": 2.15}, "O2": {"Vzz_1e21_V_per_m2": -13.6, "asymmetry": 0.81, "isotope": "17O", "quadrupole_coupling_size_MHz": 8.44, "highest_NQR_line_MHz": 2.31}, "Br1": {"Vzz_1e21_V_per_m2": 32.9, "asymmetry": 0.05, "isotope": "79Br", "quadrupole_coupling_size_MHz": 246, "highest_NQR_line_MHz": 123}, "Br2": {"Vzz_1e21_V_per_m2": 32.0, "asymmetry": 0.24, "isotope": "79Br", "quadrupole_coupling_size_MHz": 239, "highest_NQR_line_MHz": 121}, "Br3": {"Vzz_1e21_V_per_m2": 31.9, "asymmetry": 0.16, "isotope": "79Br", "quadrupole_coupling_size_MHz": 238, "highest_NQR_line_MHz": 120}}}, "structure": {"cell": {"a": 8.505, "b": 8.329, "c": 7.917, "alpha": 112.53, "beta": 110.8, "gamma": 95.59}, "sites": [["N", "2i", 0.3317, 0.6057, 0.559], ["N", "2i", 0.4654, 0.6654, 0.395], ["H", "2i", 0.1683, 0.5774, 0.8716], ["H", "2i", 0.1685, 0.7851, 0.5484], ["H", "2i", 0.2757, 0.4309, 0.8528], ["H", "2i", 0.3466, 0.1666, 0.8565], ["H", "2i", 0.2959, 0.5591, 0.6481], ["H", "2i", 0.3397, 0.8603, 0.3347], ["H", "2i", 0.522, 0.3162, 0.9662], ["H", "2i", 0.4508, 0.324, 0.6693], ["Re", "1a", 0, 0, 0], ["C", "2i", 0.2677, 0.7327, 0.5077], ["C", "2i", 0.3519, 0.7702, 0.4037], ["C", "2i", 0.4524, 0.5645, 0.4896], ["O", "2i", 0.2665, 0.5442, 0.844], ["O", "2i", 0.4043, 0.2723, 0.8553], ["Br", "2i", 0.0962, 0.1169, 0.3749], ["Br", "2i", 0.059, 0.3181, 0.0416], ["Br", "2i", 0.3096, 0.0012, 0.0488]], "relaxed_in": "r²SCAN+rVV10", "starting_structure": "a measured one from the Crystallography Open Database"}, "ground_state": {"method": "r²SCAN+rVV10", "program": "dft", "energy_above_hull_meV_per_atom": 142, "magnetic_order": "ferromagnetic", "kind_of_order_is_decided_in_this_method": false}, "notes_on_the_results": {"notes": ["By Löwdin's projections, Re's d orbitals hold 5.39 electrons, and dxy + dx²−y² − (dxz + dyz)/2 − dz² is +0.01, with z along the axis of Vzz. These counts move charge from anions to cations, so they compare only between sites with like neighbours, and to about 0.03 electron. A positive imbalance makes Vzz more positive, but uneven p orbitals, which aren't counted, often outweigh it.", "Where the asymmetry is near 1, Vzz's sign and axis say little.", "The remaining notes are on the crystal's structure and ground state.", "The magnetic order is undecided, since the lowest states are too close to rank with confidence. The spins lie 7.9 Å or more apart and hardly couple, so they would be paramagnetic at all but the lowest temperatures.", "The gap depends on the order: in r²SCAN+rVV10 and on the same k-points, another state, with opposed spins and no net moment, has a gap that is 0.11 eV wider."]}, "run_times": {"this_property": ["r²SCAN+rVV10 single point with electric field gradients (37 atoms, 96 k-points, spin-polarised, 800 eV cutoff): 2.3 min on 16 vCPUs (AMD EPYC).", "r²SCAN+rVV10 single point (37 atoms, 96 k-points, spin-polarised): 64 s on 16 vCPUs (AMD EPYC).", "Together these used 54 vCPU-minutes."]}}